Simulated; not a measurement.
{"formula": "KCdSb", "space_group": "P4/nmm", "property": "point defect", "of": {"defect": "Cd on Sb's site"}, "method": {"name": "r²SCAN+rVV10 supercell at one k-point, searched from several starting structures in PBEsol, corrected for its size, and set against HSE06's band edges", "program": "VASP 6.6.1, with our DFT code for the band edges and the permittivity, and pydefect 0.10.1 for the correction", "known_error": "This sort of defect wasn't checked systematically, but donors' levels deeper than 0.1 eV were 0.4 eV from measured ones on average, and anion vacancies' 0.6 eV; formation energies were 0.5 eV off for Schottky and Frenkel pairs, nearly all in halides, and a like calculation of neutral oxygen vacancies was 0.8 eV off; those tests had no host whose gap r²SCAN closes."}, "notes": ["The remaining notes are on the crystal's structure and ground state.", "A real form can lie above another if it is made at high pressure or temperature. DFT can also misrank two forms, as r²SCAN puts rutile above anatase, and hcp Co above bcc."], "caution": "Some of these results are doubtful; see the notes after them.", "values": {"host_band_gap_eV": 0.37, "stable_charges": [1, 0], "transition_levels": [{"charges": "+1/0", "above_valence_band_eV": 0.36, "below_conduction_band_eV": 0.01, "kind": "shallow donor"}], "formation_energy_with_fermi_level_at_valence_band_top_eV": {"+2": 1.47, "+1": 1.1, "0": 1.46}, "formation_energy_with_fermi_level_in_mid_gap_eV": 1.29, "growth_for_these_energies": {"favours_the_defect": "most", "chemical_potentials_from_elements_at_0_K_eV": {"Cd": -0.05, "Sb": -1.04}, "in_equilibrium_with": ["solid KCd₁₃ from the Materials Project", "solid K₁₁Cd₂Sb₅ from the Materials Project"]}, "opposite_growth": {"chemical_potentials_from_elements_at_0_K_eV": {"Cd": -0.38, "Sb": 0.0}, "in_equilibrium_with": ["solid KSb₂ from the Materials Project"], "adds_to_formation_energy_eV": 1.37}}, "structure": {"origin_choice": 2, "cell": {"a": 4.786, "c": 8.218}, "sites": [["K", "2c", 0.25, 0.25, 0.3431], ["Cd", "2a", 0.75, 0.25, 0], ["Sb", "2c", 0.25, 0.25, 0.7877]], "relaxed_in": "r²SCAN+rVV10", "starting_structure": "a calculated one from the Materials Project"}, "ground_state": {"method": "r²SCAN+rVV10", "program": "our DFT code", "energy_above_hull_meV_per_atom": 6, "magnetic_order": "none"}, "notes_on_the_results": {"notes": ["Charges from +3 to −3 were calculated, in a supercell of 48 atoms whose images lie 12.6 Å apart. There, at one mean-value k-point, away from Γ, VASP relaxed 23 defect structures with PBEsol, and then, with r²SCAN+rVV10, the best at each charge that the defect held. A relaxation stops, often at its first step in the second functional, once it is predicted to gain under 4 meV more in the first or 8 meV in the second, and that gain is counted. One that runs out of steps may have up to 50 meV left. The size correction (after Kumagai and Oba) uses a static permittivity of 9.7 to 19.0 by axis, from our DFT code's perturbation theory with r²SCAN. That functional gives this crystal a direct gap of only 0.08 eV, so the permittivity is a rough one, from a coarse k-mesh that avoids the points of high symmetry.", "Aligned by the mean electrostatic potential, HSE06's valence-band top lies 0.12 eV below r²SCAN+rVV10's, and its conduction-band bottom 0.22 eV above r²SCAN+rVV10's, whose gap is 0.04 eV with the supercell's settings. Since its bands meet or nearly do, r²SCAN+rVV10's edges needn't be the same states as HSE06's, so whatever rests on them is rough. Spin–orbit coupling is left out, and may narrow that gap by up to a few tenths of an eV. Unless it is said below, a deep level stays put while those edges move, so its depth changes by that edge's shift.", "The level (+1/0) is shallow: no deeper state of its electron was found by a search that began in PBEsol, and a hydrogen-like model with a calculated band mass of 0.19 free-electron masses binds it by roughly 0.011 eV.", "At a charge of +1, it has 4 Cd at 2.84 Å and 4 K at 3.65 to 3.89 Å, where Sb had 4 Cd at 2.96 Å and 5 K at 3.55 to 3.65 Å (of which 1 K is now 4.19 Å away), and lies 0.6 Å off the site.", "These numbers aren't settled, and are only for information. With the Fermi level at the valence-band top, the formation energy came out at 1.77 eV at a charge of +3.", "With the Fermi level at the valence-band top, the formation energy is 1.94 eV at a charge of −1, 2.74 eV at −2 and 3.77 eV at −3. By these runs those charges are never stable, and in a larger cell the defect may not keep them.", "At a charge of +2, where it isn't stable, the last carriers may be the band's own, which only so small a cell holds near the defect. With so narrow a gap in r²SCAN the bands are far from parabolic, so the band mass is rough, and so is a shallow level's depth. Only the nearest neighbours are listed, so longer bonds may be left out.", "The remaining notes are on the crystal's structure and ground state.", "The crystal lies 6 meV per atom above another structure of this formula, one built by analogy with a form of NaCdSb, in space group Pnma.", "In r²SCAN+rVV10, a gap as narrow as this crystal's is often half the real one, or less."]}, "run_times": {"this_property": ["Our DFT code, r²SCAN single point, 2 runs (6 atoms): 9 s (75 k-points) and 17 s (486 k-points) on 4 vCPUs.", "Our DFT code, r²SCAN single point with band energies, 4 runs (6 atoms, 256 k-points): from 11 s (bands at 4 k-points) to 20 s (bands at 126 k-points) on 4 vCPUs (AMD EPYC), summing to 58 s.", "Our DFT code, HSE06 single point with band energies, 6 runs (6 atoms, 72 k-points): from 50 s (bands at 3 k-points) to 77 s (bands at 6 k-points) on 16 vCPUs (AMD EPYC), summing to 6.1 min.", "Our DFT code, r²SCAN single point with band energies (6 atoms, 108 k-points, bands at 4 k-points): 6 s on 4 vCPUs (AMD EPYC).", "Our DFT code, r²SCAN DFPT permittivity and Born charges with their ground state (6 atoms, 75 k-points): 4.0 min on 4 vCPUs (AMD EPYC).", "Our DFT code, r²SCAN DFPT Γ-point phonons with their ground state (6 atoms, 75 k-points): 8.1 min on 4 vCPUs (AMD EPYC).", "pydefect, finite-size charge corrections, 26 runs: 2 to 3 s each on 4 vCPUs, summing to 53 s.", "Its runs, timed or not, include those on the perfect crystal, and any on an element, but not those behind its hull of competing phases."]}}